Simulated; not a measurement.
{"series": "Quadrupole couplings: oxygen vacancies in amorphous In–Ga oxide (In:Ga = 2:1)", "what_changes": "the site", "about": "These values are gathered from the members' own records, and the series may have further members that aren't given here. A pair of members is compared in the methods that have both. The methods disagree on it if two put it in opposite orders, each by more than any stated margin, and it's otherwise too close to tell if one is within that margin. Signs are counted likewise. A percentage is null where the mean size is within the margin. Agreement between methods doesn't show that they're right.", "quantities": [{"quantity": "the size of ⁷¹Ga's C_Q at a metal with a share of the trapped electrons at charge 0, in MHz", "methods_and_checks": ["Plane-wave PAW DFT in VASP 6.6.1, with the potentials In_d, Ga_d_GW, Zn, O and H, at 450 eV, in a periodic amorphous cell of about 72 metal atoms, made self-consistent at the one k-point (¼, ¼, ¼). Each run begins with a rough one in PBEsol, which in a charged cell gives a BRMIX warning, as it starts from neutral atoms. Every run is a single point at a structure that r²SCAN relaxed in our DFT code, in a cell that a learned potential had quenched. A defect's structure is a minimum from a search about one site. It needn't be the lowest there, nor its charge the stable one. Its O are matched to the perfect film's by the least movement, which also names any vacant site, and a distance from the defect is from the nearest of that site and its H. r²SCAN and LAK are meta-GGAs, and HSE06 is a screened hybrid. A quadrupole coupling, as NMR sees it, is C_Q = eQV_zz/h, where V_zz is the largest principal value in size of the electric field gradient at the nucleus, with the atoms at rest and no spin. η is that tensor's asymmetry, from 0 to 1, and near 1 the sign of C_Q means little. Q is 2.85783 for ²H, −25.58 for ¹⁷O, 772 for ¹¹⁵In, 107 for ⁷¹Ga and 122 for ⁶⁷Zn, in mb (Pyykkö, Mol. The cores are frozen, so their polarisation is left out. The atoms described are any H, any hydroxyl's O, the nearest metal to any H on metal and, where electrons are trapped, the nearby metal or pair of metals whose spheres gain most s electrons in r²SCAN. Beside an H, those must also match the metals that hold the electrons in our DFT code. If that leaves no O or no metal, the most changed one is added, which is that within 4 Å whose 1s level the defect moves most, up or down. In, Ga and Zn count as bonded to O within 2.65, 2.35 and 2.5 Å, and to H within 2.45, 2.2 and 2.25, and H to O within 1.3. Against PySCF's r²SCAN with all electrons in 11 small molecules, the gradients at In, Ga and Zn were on average 10 to 12% too small with the usual potentials, and 2 to 4% with semicore ones, which free the next s and p shells. With either they were about 4% too small at O, and 3% too large at H. In four cells of amorphous InGaZnO₄, semicore potentials raised In's by 10%, Ga's by 9% and Zn's by 4%. No value here is corrected for that. In five defects' cells with the usual potentials, a cutoff of 600 eV or four k-points moved an element's in r²SCAN by under 1% on average. No larger cell was tried, and no second code has repeated a film. Against seven measured couplings of Zn, Ga and O in crystalline oxides and hydroxides, r²SCAN's median miss was 20%, which misses our bar of 15%, LAK's 20% and HSE06's 18%. r²SCAN's were 20 to 26% too small at three Ga, 43% at the one Zn, and up to 17% too large at three O. With semicore potentials, which we tried afterwards, its median miss was 18%. We found none at In or H, or in a film."], "members": [{"note": "Its form leaves a lasting rearrangement of the film."}, {"member": "cell 2, site 104, Ga 49 (3 O)", "r²SCAN": 14.9, "LAK": 14.2, "HSE06": 15.4}, {"member": "cell 3, site 81, Ga 54 (3 O)", "note": "Its form leaves a lasting rearrangement of the film.", "r²SCAN": 13.1, "LAK": 14.4, "HSE06": 13.6}, {"member": "cell 3, site 81, Ga 58 (3 O)", "note": "Its form leaves a lasting rearrangement of the film.", "LAK": 18.9, "HSE06": 18.3}, {"member": "cell 4, site 168, Ga 69 (4 O)", "note": "Its form is shallow in r²SCAN, and may ionise in a larger cell. Its form relaxes to another structure in HSE06.", "r²SCAN": 29.7, "LAK": 30.7, "HSE06": 31.0}, {"member": "cell 4, site 86, Ga 66 (4 O)", "note": "Its form relaxes to another structure in HSE06."}, {"note": "Its form leaves a lasting rearrangement of the film.", "LAK": 11.3, "HSE06": 12.4}, {"r²SCAN": 10.2, "LAK": 10.3, "HSE06": 10.6}, {"note": "Its form is shallow in r²SCAN, and may ionise in a larger cell.", "r²SCAN": 14.5, "LAK": 14.2, "HSE06": 14.9}, {"note": "Its form is shallow in r²SCAN, and may ionise in a larger cell.", "r²SCAN": 15.9, "LAK": 18.0, "HSE06": 17.1}, {"r²SCAN": 9.1, "LAK": 10.1, "HSE06": 9.3}, {"member": "cell 8, site 99, Ga 62 (3 O)", "note": "Its form leaves a lasting rearrangement of the film.", "r²SCAN": 13.5, "LAK": 14.3, "HSE06": 14.0}]}, {"quantity": "the size of ⁷¹Ga's C_Q at the most changed metal within 4 Å at charge +2, in MHz", "methods_and_checks": ["Plane-wave PAW DFT in VASP 6.6.1, with the potentials In_d, Ga_d_GW, Zn, O and H, at 450 eV, in a periodic amorphous cell of about 72 metal atoms, made self-consistent at the one k-point (¼, ¼, ¼). Each run begins with a rough one in PBEsol, which in a charged cell gives a BRMIX warning, as it starts from neutral atoms. Every run is a single point at a structure that r²SCAN relaxed in our DFT code, in a cell that a learned potential had quenched. A defect's structure is a minimum from a search about one site. It needn't be the lowest there, nor its charge the stable one. Its O are matched to the perfect film's by the least movement, which also names any vacant site, and a distance from the defect is from the nearest of that site and its H. r²SCAN and LAK are meta-GGAs, and HSE06 is a screened hybrid. A quadrupole coupling, as NMR sees it, is C_Q = eQV_zz/h, where V_zz is the largest principal value in size of the electric field gradient at the nucleus, with the atoms at rest and no spin. η is that tensor's asymmetry, from 0 to 1, and near 1 the sign of C_Q means little. Q is 2.85783 for ²H, −25.58 for ¹⁷O, 772 for ¹¹⁵In, 107 for ⁷¹Ga and 122 for ⁶⁷Zn, in mb (Pyykkö, Mol. The cores are frozen, so their polarisation is left out. The atoms described are any H, any hydroxyl's O, the nearest metal to any H on metal and, where electrons are trapped, the nearby metal or pair of metals whose spheres gain most s electrons in r²SCAN. Beside an H, those must also match the metals that hold the electrons in our DFT code. If that leaves no O or no metal, the most changed one is added, which is that within 4 Å whose 1s level the defect moves most, up or down. In, Ga and Zn count as bonded to O within 2.65, 2.35 and 2.5 Å, and to H within 2.45, 2.2 and 2.25, and H to O within 1.3. Against PySCF's r²SCAN with all electrons in 11 small molecules, the gradients at In, Ga and Zn were on average 10 to 12% too small with the usual potentials, and 2 to 4% with semicore ones, which free the next s and p shells. With either they were about 4% too small at O, and 3% too large at H. In four cells of amorphous InGaZnO₄, semicore potentials raised In's by 10%, Ga's by 9% and Zn's by 4%. No value here is corrected for that. In five defects' cells with the usual potentials, a cutoff of 600 eV or four k-points moved an element's in r²SCAN by under 1% on average. No larger cell was tried, and no second code has repeated a film. Against seven measured couplings of Zn, Ga and O in crystalline oxides and hydroxides, r²SCAN's median miss was 20%, which misses our bar of 15%, LAK's 20% and HSE06's 18%. r²SCAN's were 20 to 26% too small at three Ga, 43% at the one Zn, and up to 17% too large at three O. With semicore potentials, which we tried afterwards, its median miss was 18%. We found none at In or H, or in a film."], "members": [{"note": "Its form leaves a lasting rearrangement of the film. Its form relaxes to another structure in HSE06.", "r²SCAN": 30.8, "LAK": 30.7}, {"member": "cell 1, site 159, Ga 69 (4 O)", "r²SCAN": 9.0, "LAK": 9.1, "HSE06": 9.4}, {"r²SCAN": 11.1, "LAK": 11.2, "HSE06": 11.5}, {"r²SCAN": 26.6, "LAK": 26.8, "HSE06": 27.9}, {"member": "cell 3, site 124, Ga 49 (5 O)", "r²SCAN": 16.2, "HSE06": 16.9}, {"member": "cell 3, site 81, Ga 71 (4 O)", "note": "Its form lies over another that a wider search found at its site. Its form relaxes to another structure in HSE06.", "r²SCAN": 22.9, "LAK": 22.9, "HSE06": 23.6}, {"note": "Its form lies over another that a wider search found at its site.", "r²SCAN": 18.7, "LAK": 18.6}, {"note": "Its form lies over another that a wider search found at its site."}, {"note": "Its form leaves a lasting rearrangement of the film."}, {"note": "Its form leaves a lasting rearrangement of the film. Its form lies over another that a wider search found at its site.", "HSE06": 21.0}, {"note": "Its form leaves a lasting rearrangement of the film. Its form lies over another that a wider search found at its site.", "r²SCAN": 17.5, "LAK": 17.8, "HSE06": 18.3}, {"r²SCAN": 25.7, "LAK": 25.9, "HSE06": 26.8}, {"note": "Its form leaves a lasting rearrangement of the film."}, {"note": "Its form leaves a lasting rearrangement of the film.", "r²SCAN": 33.2, "LAK": 33.1, "HSE06": 34.2}]}, {"quantity": "the size of ¹¹⁵In's C_Q at a metal with a share of the trapped electrons at charge 0, in MHz", "methods_and_checks": ["Plane-wave PAW DFT in VASP 6.6.1, with the potentials In_d, Ga_d_GW, Zn, O and H, at 450 eV, in a periodic amorphous cell of about 72 metal atoms, made self-consistent at the one k-point (¼, ¼, ¼). Each run begins with a rough one in PBEsol, which in a charged cell gives a BRMIX warning, as it starts from neutral atoms. Every run is a single point at a structure that r²SCAN relaxed in our DFT code, in a cell that a learned potential had quenched. A defect's structure is a minimum from a search about one site. It needn't be the lowest there, nor its charge the stable one. Its O are matched to the perfect film's by the least movement, which also names any vacant site, and a distance from the defect is from the nearest of that site and its H. r²SCAN and LAK are meta-GGAs, and HSE06 is a screened hybrid. A quadrupole coupling, as NMR sees it, is C_Q = eQV_zz/h, where V_zz is the largest principal value in size of the electric field gradient at the nucleus, with the atoms at rest and no spin. η is that tensor's asymmetry, from 0 to 1, and near 1 the sign of C_Q means little. Q is 2.85783 for ²H, −25.58 for ¹⁷O, 772 for ¹¹⁵In, 107 for ⁷¹Ga and 122 for ⁶⁷Zn, in mb (Pyykkö, Mol. The cores are frozen, so their polarisation is left out. The atoms described are any H, any hydroxyl's O, the nearest metal to any H on metal and, where electrons are trapped, the nearby metal or pair of metals whose spheres gain most s electrons in r²SCAN. Beside an H, those must also match the metals that hold the electrons in our DFT code. If that leaves no O or no metal, the most changed one is added, which is that within 4 Å whose 1s level the defect moves most, up or down. In, Ga and Zn count as bonded to O within 2.65, 2.35 and 2.5 Å, and to H within 2.45, 2.2 and 2.25, and H to O within 1.3. Against PySCF's r²SCAN with all electrons in 11 small molecules, the gradients at In, Ga and Zn were on average 10 to 12% too small with the usual potentials, and 2 to 4% with semicore ones, which free the next s and p shells. With either they were about 4% too small at O, and 3% too large at H. In four cells of amorphous InGaZnO₄, semicore potentials raised In's by 10%, Ga's by 9% and Zn's by 4%. No value here is corrected for that. In five defects' cells with the usual potentials, a cutoff of 600 eV or four k-points moved an element's in r²SCAN by under 1% on average. No larger cell was tried, and no second code has repeated a film. Against seven measured couplings of Zn, Ga and O in crystalline oxides and hydroxides, r²SCAN's median miss was 20%, which misses our bar of 15%, LAK's 20% and HSE06's 18%. r²SCAN's were 20 to 26% too small at three Ga, 43% at the one Zn, and up to 17% too large at three O. With semicore potentials, which we tried afterwards, its median miss was 18%. We found none at In or H, or in a film."], "members": [{"note": "Its form leaves a lasting rearrangement of the film."}, {"member": "cell 1, site 159, In 17 (4 O)", "note": "Its form is shallow in r²SCAN, and may ionise in a larger cell.", "r²SCAN": 295.0, "LAK": 312.0}, {"member": "cell 1, site 159, In 23 (5 O)", "note": "Its form is shallow in r²SCAN, and may ionise in a larger cell.", "r²SCAN": 230.0, "LAK": 226.0, "HSE06": 239.0}, {"note": "Its form leaves a lasting rearrangement of the film."}, {"note": "Its form leaves a lasting rearrangement of the film."}, {"member": "cell 2, site 104, In 37 (4 O)", "HSE06": 70.0}, {"member": "cell 2, site 149, In 20 (5 O)", "note": "Its form is shallow in r²SCAN, and may ionise in a larger cell.", "r²SCAN": 187.0, "LAK": 186.0}, {"member": "cell 2, site 149, In 5 (5 O)", "note": "Its form is shallow in r²SCAN, and may ionise in a larger cell.", "r²SCAN": 196.0, "LAK": 202.0}, {"member": "cell 3, site 124, In 29 (4 O)", "note": "Its form is shallow in r²SCAN, and may ionise in a larger cell.", "r²SCAN": 288.0, "HSE06": 310.0}, {"member": "cell 3, site 146, In 0 (4 O)", "r²SCAN": 390.0, "LAK": 395.0, "HSE06": 412.0}, {"member": "cell 3, site 146, In 22 (5 O)", "LAK": 31.0}, {"member": "cell 4, site 168, In 34 (5 O)", "note": "Its form is shallow in r²SCAN, and may ionise in a larger cell. Its form relaxes to another structure in HSE06.", "r²SCAN": 283.0, "HSE06": 299.0}, {"member": "cell 4, site 80, In 17 (4 O)", "r²SCAN": 187.0, "LAK": 197.0, "HSE06": 202.0}, {"member": "cell 4, site 80, In 33 (4 O)", "r²SCAN": 261.0, "HSE06": 280.0}, {"member": "cell 4, site 85, In 19 (3 O)"}, {"member": "cell 4, site 86, In 45 (5 O)", "note": "Its form relaxes to another structure in HSE06.", "HSE06": 122.0}, {"r²SCAN": 162.0, "LAK": 171.0, "HSE06": 174.0}, {"r²SCAN": 182.0, "LAK": 192.0, "HSE06": 195.0}, {"note": "Its form is shallow in r²SCAN, and may ionise in a larger cell.", "r²SCAN": 162.0, "LAK": 174.0, "HSE06": 179.0}, {"note": "Its form is shallow in r²SCAN, and may ionise in a larger cell.", "LAK": 172.0, "HSE06": 174.0}, {"r²SCAN": 159.0, "LAK": 161.0, "HSE06": 172.0}, {"note": "Its form leaves a lasting rearrangement of the film.", "r²SCAN": 370.0, "LAK": 371.0, "HSE06": 387.0}, {"r²SCAN": 226.0, "LAK": 245.0, "HSE06": 243.0}, {"r²SCAN": 113.0, "LAK": 106.0}, {"note": "Its form is shallow in r²SCAN, and may ionise in a larger cell.", "r²SCAN": 128.0, "LAK": 121.0}, {"note": "Its form is shallow in r²SCAN, and may ionise in a larger cell.", "r²SCAN": 103.0, "LAK": 107.0, "HSE06": 113.0}, {"r²SCAN": 263.0, "LAK": 268.0, "HSE06": 278.0}, {"member": "cell 6, site 78, In 15 (3 O)", "r²SCAN": 217.0, "LAK": 218.0, "HSE06": 225.0}, {"member": "cell 6, site 78, In 9 (5 O)", "r²SCAN": 233.0, "LAK": 250.0, "HSE06": 249.0}, {"note": "Its form is shallow in r²SCAN, and may ionise in a larger cell.", "r²SCAN": 168.0, "LAK": 173.0, "HSE06": 183.0}, {"note": "Its form is shallow in r²SCAN, and may ionise in a larger cell.", "r²SCAN": 219.0, "LAK": 228.0, "HSE06": 234.0}, {"r²SCAN": 318.0, "LAK": 323.0, "HSE06": 337.0}, {"member": "cell 7, site 161, In 35 (5 O)", "LAK": 288.0, "HSE06": 300.0}, {"member": "cell 7, site 161, In 9 (3 O)", "LAK": 192.0, "HSE06": 193.0}, {"r²SCAN": 54.0, "LAK": 70.0}, {"LAK": 220.0, "HSE06": 222.0}, {"member": "cell 8, site 99, In 27 (4 O)", "note": "Its form leaves a lasting rearrangement of the film.", "LAK": 288.0}]}, {"quantity": "the size of ¹⁷O's C_Q at the most changed O within 4 Å at charge +2, in MHz", "methods_and_checks": ["Plane-wave PAW DFT in VASP 6.6.1, with the potentials In_d, Ga_d_GW, Zn, O and H, at 450 eV, in a periodic amorphous cell of about 72 metal atoms, made self-consistent at the one k-point (¼, ¼, ¼). Each run begins with a rough one in PBEsol, which in a charged cell gives a BRMIX warning, as it starts from neutral atoms. Every run is a single point at a structure that r²SCAN relaxed in our DFT code, in a cell that a learned potential had quenched. A defect's structure is a minimum from a search about one site. It needn't be the lowest there, nor its charge the stable one. Its O are matched to the perfect film's by the least movement, which also names any vacant site, and a distance from the defect is from the nearest of that site and its H. r²SCAN and LAK are meta-GGAs, and HSE06 is a screened hybrid. A quadrupole coupling, as NMR sees it, is C_Q = eQV_zz/h, where V_zz is the largest principal value in size of the electric field gradient at the nucleus, with the atoms at rest and no spin. η is that tensor's asymmetry, from 0 to 1, and near 1 the sign of C_Q means little. Q is 2.85783 for ²H, −25.58 for ¹⁷O, 772 for ¹¹⁵In, 107 for ⁷¹Ga and 122 for ⁶⁷Zn, in mb (Pyykkö, Mol. The cores are frozen, so their polarisation is left out. The atoms described are any H, any hydroxyl's O, the nearest metal to any H on metal and, where electrons are trapped, the nearby metal or pair of metals whose spheres gain most s electrons in r²SCAN. Beside an H, those must also match the metals that hold the electrons in our DFT code. If that leaves no O or no metal, the most changed one is added, which is that within 4 Å whose 1s level the defect moves most, up or down. In, Ga and Zn count as bonded to O within 2.65, 2.35 and 2.5 Å, and to H within 2.45, 2.2 and 2.25, and H to O within 1.3. Against PySCF's r²SCAN with all electrons in 11 small molecules, the gradients at In, Ga and Zn were on average 10 to 12% too small with the usual potentials, and 2 to 4% with semicore ones, which free the next s and p shells. With either they were about 4% too small at O, and 3% too large at H. In four cells of amorphous InGaZnO₄, semicore potentials raised In's by 10%, Ga's by 9% and Zn's by 4%. No value here is corrected for that. In five defects' cells with the usual potentials, a cutoff of 600 eV or four k-points moved an element's in r²SCAN by under 1% on average. No larger cell was tried, and no second code has repeated a film. Against seven measured couplings of Zn, Ga and O in crystalline oxides and hydroxides, r²SCAN's median miss was 20%, which misses our bar of 15%, LAK's 20% and HSE06's 18%. r²SCAN's were 20 to 26% too small at three Ga, 43% at the one Zn, and up to 17% too large at three O. With semicore potentials, which we tried afterwards, its median miss was 18%. We found none at In or H, or in a film."], "members": [{"note": "Its form leaves a lasting rearrangement of the film. Its form relaxes to another structure in HSE06.", "r²SCAN": 3.2, "LAK": 3.23, "HSE06": 3.15}, {"note": "Its form leaves a lasting rearrangement of the film.", "r²SCAN": 3.05, "LAK": 2.98, "HSE06": 3.1}, {"member": "cell 1, site 159, O 105 (In2Ga2)", "r²SCAN": 3.34, "LAK": 3.11, "HSE06": 3.49}, {"r²SCAN": 5.99, "LAK": 5.54, "HSE06": 6.23}, {"r²SCAN": 5.49, "LAK": 5.16, "HSE06": 5.71}, {"member": "cell 2, site 104, O 89 (In2Ga2)", "r²SCAN": 3.32, "LAK": 3.12, "HSE06": 3.42}, {"r²SCAN": 2.87, "LAK": 2.71, "HSE06": 3.05}, {"member": "cell 2, site 149, O 84 (In2Ga)", "r²SCAN": 2.45, "LAK": 2.37, "HSE06": 2.56}, {"note": "Its form lies over another that a wider search found at its site.", "r²SCAN": 5.02, "LAK": 4.73, "HSE06": 5.22}, {"note": "Its form lies over another that a wider search found at its site.", "r²SCAN": 2.9, "LAK": 2.75, "HSE06": 3.07}, {"member": "cell 3, site 124, O 167 (In3Ga)", "r²SCAN": 3.09, "LAK": 2.92, "HSE06": 3.24}, {"member": "cell 3, site 146, O 153 (In2Ga)", "r²SCAN": 3.94, "HSE06": 4.22}, {"member": "cell 3, site 81, O 73 (InGa2)", "note": "Its form lies over another that a wider search found at its site. Its form relaxes to another structure in HSE06.", "r²SCAN": 6.2, "LAK": 5.9, "HSE06": 6.34}, {"member": "cell 3, site 81, from a later search, O 104 (In3Ga)", "note": "Its form leaves a lasting rearrangement of the film.", "r²SCAN": 2.75, "LAK": 2.58, "HSE06": 2.88}, {"member": "cell 4, site 168, O 87 (InGa2)", "note": "Its form leaves a lasting rearrangement of the film.", "r²SCAN": 5.26, "LAK": 4.92, "HSE06": 5.45}, {"member": "cell 4, site 80, O 107 (In3Ga)", "r²SCAN": 5.29, "HSE06": 5.49}, {"member": "cell 4, site 85, O 89 (In2Ga)", "r²SCAN": 5.44, "LAK": 5.18, "HSE06": 5.62}, {"member": "cell 4, site 86, O 79 (In2Ga2)", "note": "Its form lies over another that a wider search found at its site.", "r²SCAN": 2.19, "LAK": 2.07, "HSE06": 2.29}, {"note": "Its form lies over another that a wider search found at its site.", "r²SCAN": 3.28, "LAK": 3.21, "HSE06": 3.34}, {"note": "Its form leaves a lasting rearrangement of the film."}, {"note": "Its form lies over another that a wider search found at its site."}, {"note": "Its form lies over another that a wider search found at its site."}, {"r²SCAN": 5.07, "LAK": 4.55, "HSE06": 5.39}, {"note": "Its form leaves a lasting rearrangement of the film."}, {"note": "Its form leaves a lasting rearrangement of the film. Its form lies over another that a wider search found at its site.", "r²SCAN": 2.39, "LAK": 2.2, "HSE06": 2.55}, {"note": "Its form leaves a lasting rearrangement of the film. Its form lies over another that a wider search found at its site.", "r²SCAN": 5.09, "LAK": 4.67, "HSE06": 5.37}, {"r²SCAN": 1.67, "LAK": 1.65, "HSE06": 1.74}, {"member": "cell 7, site 161, O 171 (In3)", "r²SCAN": 5.51, "LAK": 5.17, "HSE06": 5.76}, {"note": "Its form leaves a lasting rearrangement of the film."}, {"note": "Its form leaves a lasting rearrangement of the film.", "r²SCAN": 4.76, "HSE06": 5.07}, {"member": "cell 8, site 146, O 171 (In2Ga)", "note": "Its form leaves a lasting rearrangement of the film.", "r²SCAN": 5.19, "LAK": 4.92, "HSE06": 5.37}, {"member": "cell 8, site 99, O 122 (In3Ga)", "note": "Its form leaves a lasting rearrangement of the film.", "r²SCAN": 1.87, "LAK": 1.72, "HSE06": 2.0}]}, {"quantity": "the size of ¹⁷O's C_Q at the most changed O within 4 Å at charge 0, in MHz", "methods_and_checks": ["Plane-wave PAW DFT in VASP 6.6.1, with the potentials In_d, Ga_d_GW, Zn, O and H, at 450 eV, in a periodic amorphous cell of about 72 metal atoms, made self-consistent at the one k-point (¼, ¼, ¼). Each run begins with a rough one in PBEsol, which in a charged cell gives a BRMIX warning, as it starts from neutral atoms. Every run is a single point at a structure that r²SCAN relaxed in our DFT code, in a cell that a learned potential had quenched. A defect's structure is a minimum from a search about one site. It needn't be the lowest there, nor its charge the stable one. Its O are matched to the perfect film's by the least movement, which also names any vacant site, and a distance from the defect is from the nearest of that site and its H. r²SCAN and LAK are meta-GGAs, and HSE06 is a screened hybrid. A quadrupole coupling, as NMR sees it, is C_Q = eQV_zz/h, where V_zz is the largest principal value in size of the electric field gradient at the nucleus, with the atoms at rest and no spin. η is that tensor's asymmetry, from 0 to 1, and near 1 the sign of C_Q means little. Q is 2.85783 for ²H, −25.58 for ¹⁷O, 772 for ¹¹⁵In, 107 for ⁷¹Ga and 122 for ⁶⁷Zn, in mb (Pyykkö, Mol. The cores are frozen, so their polarisation is left out. The atoms described are any H, any hydroxyl's O, the nearest metal to any H on metal and, where electrons are trapped, the nearby metal or pair of metals whose spheres gain most s electrons in r²SCAN. Beside an H, those must also match the metals that hold the electrons in our DFT code. If that leaves no O or no metal, the most changed one is added, which is that within 4 Å whose 1s level the defect moves most, up or down. In, Ga and Zn count as bonded to O within 2.65, 2.35 and 2.5 Å, and to H within 2.45, 2.2 and 2.25, and H to O within 1.3. Against PySCF's r²SCAN with all electrons in 11 small molecules, the gradients at In, Ga and Zn were on average 10 to 12% too small with the usual potentials, and 2 to 4% with semicore ones, which free the next s and p shells. With either they were about 4% too small at O, and 3% too large at H. In four cells of amorphous InGaZnO₄, semicore potentials raised In's by 10%, Ga's by 9% and Zn's by 4%. No value here is corrected for that. In five defects' cells with the usual potentials, a cutoff of 600 eV or four k-points moved an element's in r²SCAN by under 1% on average. No larger cell was tried, and no second code has repeated a film. Against seven measured couplings of Zn, Ga and O in crystalline oxides and hydroxides, r²SCAN's median miss was 20%, which misses our bar of 15%, LAK's 20% and HSE06's 18%. r²SCAN's were 20 to 26% too small at three Ga, 43% at the one Zn, and up to 17% too large at three O. With semicore potentials, which we tried afterwards, its median miss was 18%. We found none at In or H, or in a film."], "members": [{"note": "Its form leaves a lasting rearrangement of the film.", "LAK": 4.11, "HSE06": 4.43}, {"member": "cell 1, site 159, O 154 (Ga2)", "note": "Its form is shallow in r²SCAN, and may ionise in a larger cell.", "r²SCAN": 4.26, "LAK": 4.06, "HSE06": 4.57}, {"note": "Its form leaves a lasting rearrangement of the film.", "r²SCAN": 5.31, "LAK": 5.04, "HSE06": 5.54}, {"r²SCAN": 3.81, "LAK": 3.61, "HSE06": 3.93}, {"member": "cell 2, site 104, O 88 (InGa2)", "r²SCAN": 2.26, "LAK": 2.22, "HSE06": 2.3}, {"r²SCAN": 4.03, "LAK": 3.85, "HSE06": 4.24}, {"member": "cell 2, site 149, O 161 (In3)", "note": "Its form is shallow in r²SCAN, and may ionise in a larger cell.", "r²SCAN": 5.33, "LAK": 4.99, "HSE06": 5.64}, {"member": "cell 3, site 124, O 111 (In2Ga)", "note": "Its form is shallow in r²SCAN, and may ionise in a larger cell.", "r²SCAN": 5.29, "LAK": 4.89, "HSE06": 5.47}, {"member": "cell 3, site 146, O 175 (In2Ga2)", "r²SCAN": 3.61, "LAK": 3.5, "HSE06": 3.76}, {"member": "cell 3, site 81, O 87 (In3Ga)", "note": "Its form leaves a lasting rearrangement of the film.", "r²SCAN": 3.23, "LAK": 3.09, "HSE06": 3.3}, {"member": "cell 4, site 168, O 145 (In2Ga2)", "note": "Its form is shallow in r²SCAN, and may ionise in a larger cell. Its form relaxes to another structure in HSE06.", "r²SCAN": 3.95, "LAK": 3.66, "HSE06": 4.09}, {"member": "cell 4, site 80, O 78 (In2Ga)", "r²SCAN": 4.12, "LAK": 3.77, "HSE06": 4.37}, {"member": "cell 4, site 85, O 89 (In2Ga2)", "r²SCAN": 2.3, "LAK": 2.11, "HSE06": 2.43}, {"member": "cell 4, site 86, O 126 (In3Ga)", "note": "Its form relaxes to another structure in HSE06.", "r²SCAN": 2.73, "LAK": 2.58, "HSE06": 2.82}, {"r²SCAN": 1.68, "LAK": 1.69, "HSE06": 1.68}, {"note": "Its form is shallow in r²SCAN, and may ionise in a larger cell.", "r²SCAN": 3.99, "LAK": 3.84, "HSE06": 4.06}, {"r²SCAN": 3.66, "LAK": 3.5, "HSE06": 3.74}, {"note": "Its form leaves a lasting rearrangement of the film.", "r²SCAN": 5.38, "LAK": 5.04, "HSE06": 5.58}, {"r²SCAN": 3.64, "LAK": 3.48, "HSE06": 3.73}, {"note": "Its form is shallow in r²SCAN, and may ionise in a larger cell.", "r²SCAN": 2.39, "LAK": 2.24, "HSE06": 2.46}, {"r²SCAN": 3.94, "LAK": 3.71, "HSE06": 4.18}, {"member": "cell 6, site 78, O 97 (In3)", "r²SCAN": 3.21, "LAK": 3.09, "HSE06": 3.45}, {"note": "Its form is shallow in r²SCAN, and may ionise in a larger cell.", "r²SCAN": 2.53, "LAK": 2.43, "HSE06": 2.59}, {"r²SCAN": 4.22, "LAK": 3.91, "HSE06": 4.43}, {"member": "cell 7, site 161, O 171 (In4)", "LAK": 3.18, "HSE06": 3.67}, {"note": "Its form is shallow in r²SCAN, and may ionise in a larger cell.", "LAK": 3.33, "HSE06": 3.58}, {"r²SCAN": 2.29, "LAK": 2.2, "HSE06": 2.4}, {"r²SCAN": 6.31, "LAK": 5.91, "HSE06": 6.54}, {"member": "cell 8, site 99, O 119 (In3Ga)", "note": "Its form leaves a lasting rearrangement of the film.", "r²SCAN": 1.84, "LAK": 1.8, "HSE06": 1.93}]}, {"quantity": "the size of ¹¹⁵In's C_Q at the most changed metal within 4 Å at charge +2, in MHz", "methods_and_checks": ["Plane-wave PAW DFT in VASP 6.6.1, with the potentials In_d, Ga_d_GW, Zn, O and H, at 450 eV, in a periodic amorphous cell of about 72 metal atoms, made self-consistent at the one k-point (¼, ¼, ¼). Each run begins with a rough one in PBEsol, which in a charged cell gives a BRMIX warning, as it starts from neutral atoms. Every run is a single point at a structure that r²SCAN relaxed in our DFT code, in a cell that a learned potential had quenched. A defect's structure is a minimum from a search about one site. It needn't be the lowest there, nor its charge the stable one. Its O are matched to the perfect film's by the least movement, which also names any vacant site, and a distance from the defect is from the nearest of that site and its H. r²SCAN and LAK are meta-GGAs, and HSE06 is a screened hybrid. A quadrupole coupling, as NMR sees it, is C_Q = eQV_zz/h, where V_zz is the largest principal value in size of the electric field gradient at the nucleus, with the atoms at rest and no spin. η is that tensor's asymmetry, from 0 to 1, and near 1 the sign of C_Q means little. Q is 2.85783 for ²H, −25.58 for ¹⁷O, 772 for ¹¹⁵In, 107 for ⁷¹Ga and 122 for ⁶⁷Zn, in mb (Pyykkö, Mol. The cores are frozen, so their polarisation is left out. The atoms described are any H, any hydroxyl's O, the nearest metal to any H on metal and, where electrons are trapped, the nearby metal or pair of metals whose spheres gain most s electrons in r²SCAN. Beside an H, those must also match the metals that hold the electrons in our DFT code. If that leaves no O or no metal, the most changed one is added, which is that within 4 Å whose 1s level the defect moves most, up or down. In, Ga and Zn count as bonded to O within 2.65, 2.35 and 2.5 Å, and to H within 2.45, 2.2 and 2.25, and H to O within 1.3. Against PySCF's r²SCAN with all electrons in 11 small molecules, the gradients at In, Ga and Zn were on average 10 to 12% too small with the usual potentials, and 2 to 4% with semicore ones, which free the next s and p shells. With either they were about 4% too small at O, and 3% too large at H. In four cells of amorphous InGaZnO₄, semicore potentials raised In's by 10%, Ga's by 9% and Zn's by 4%. No value here is corrected for that. In five defects' cells with the usual potentials, a cutoff of 600 eV or four k-points moved an element's in r²SCAN by under 1% on average. No larger cell was tried, and no second code has repeated a film. Against seven measured couplings of Zn, Ga and O in crystalline oxides and hydroxides, r²SCAN's median miss was 20%, which misses our bar of 15%, LAK's 20% and HSE06's 18%. r²SCAN's were 20 to 26% too small at three Ga, 43% at the one Zn, and up to 17% too large at three O. With semicore potentials, which we tried afterwards, its median miss was 18%. We found none at In or H, or in a film."], "members": [{"note": "Its form leaves a lasting rearrangement of the film.", "LAK": 210.0, "HSE06": 225.0}, {"member": "cell 2, site 104, In 13 (5 O)", "r²SCAN": 310.0, "LAK": 307.0, "HSE06": 330.0}, {"r²SCAN": 189.0, "LAK": 185.0, "HSE06": 199.0}, {"member": "cell 2, site 149, In 10 (5 O)", "r²SCAN": 368.0, "LAK": 361.0, "HSE06": 387.0}, {"note": "Its form lies over another that a wider search found at its site.", "r²SCAN": 265.0, "LAK": 264.0, "HSE06": 280.0}, {"note": "Its form lies over another that a wider search found at its site.", "LAK": 295.0, "HSE06": 312.0}, {"member": "cell 3, site 146, In 42 (5 O)", "LAK": 275.0, "HSE06": 294.0}, {"member": "cell 3, site 81, from a later search, In 5 (6 O)", "note": "Its form leaves a lasting rearrangement of the film.", "LAK": 175.0, "HSE06": 184.0}, {"member": "cell 4, site 168, In 34 (5 O)", "note": "Its form leaves a lasting rearrangement of the film.", "r²SCAN": 294.0}, {"member": "cell 4, site 80, In 7 (5 O)", "r²SCAN": 216.0}, {"member": "cell 4, site 85, In 19 (5 O)", "r²SCAN": 158.0, "LAK": 156.0, "HSE06": 169.0}, {"member": "cell 4, site 86, In 37 (5 O)", "note": "Its form lies over another that a wider search found at its site.", "r²SCAN": 224.0, "LAK": 222.0, "HSE06": 236.0}, {"note": "Its form leaves a lasting rearrangement of the film."}, {"note": "Its form lies over another that a wider search found at its site."}, {"r²SCAN": 337.0, "LAK": 331.0, "HSE06": 352.0}, {"member": "cell 6, site 78, In 12 (5 O)"}, {"member": "cell 7, site 161, In 9 (4 O)", "r²SCAN": 473.0, "LAK": 465.0, "HSE06": 501.0}, {"member": "cell 8, site 146, In 30 (6 O)", "note": "Its form leaves a lasting rearrangement of the film.", "r²SCAN": 237.0, "LAK": 235.0, "HSE06": 249.0}, {"member": "cell 8, site 99, In 2 (6 O)", "note": "Its form leaves a lasting rearrangement of the film.", "r²SCAN": 72.0, "LAK": 71.0, "HSE06": 77.0}]}]}